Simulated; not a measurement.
{"formula": "KSnAs", "space_group": "P6_3mc", "property": "dielectric response", "method": {"name": "r²SCAN perturbation theory for the field, and r²SCAN+rVV10 finite displacements for the vibrations, at 0 K", "program": "dft", "known_error": "In our tests against measurements, in r²SCAN, electronic permittivities of main-group and closed-shell compounds were typically 4% too high (65 crystals), and static ones under 20 were 4% off (85, mostly measured at room temperature)."}, "notes": ["In our tests on crystals that have gaps under 1.5 eV and no Pb or Bi, the electronic permittivity was up to 40% off.", "The indices and the reflectance, at normal incidence, hold well below the gap and above the vibrations, and the polarisability is by Clausius and Mossotti's relation. A single permittivity is a mean over directions, and the single index and the reflectance follow from the mean electronic permittivity. The principal indices are listed lowest first, and the birefringence is their spread.", "Tensors have x along a and y in the plane of a and b, and a Born tensor is that of the atom at its site's listed position, with a row for each direction of the field.", "The listed frequencies are harmonic, at Γ and transverse, with each degenerate set given once. Stability away from Γ wasn't calculated.", "The static permittivity is for a cell that keeps its shape, so it leaves out any part from a piezoelectric strain.", "The values leave out spin–orbit coupling."], "caution": "Some of these results are doubtful; see the notes after them.", "structure": {"cell": {"a": 4.115, "c": 12.682}, "sites": [["K", "2b", "1/3", "2/3", 0], ["Sn", "2a", 0, 0, 0.2181], ["As", "2b", "1/3", "2/3", 0.3221]], "relaxed_in": "r²SCAN+rVV10", "starting_structure": "a measured one from the Crystallography Open Database"}, "values": {"static_permittivity": 11.1, "electronic_permittivity": 8.75, "ionic_permittivity": 2.38, "refractive_index": 2.96, "principal_refractive_indices": [2.493, 3.166, 3.166], "birefringence": 0.673, "reflectance_below_the_gap": 0.245, "electronic_polarisability_Å3_per_formula_unit": 16.0, "static_permittivity_tensor": [[12.3, 0, 0], [0, 12.3, 0], [0, 0, 8.73]], "electronic_permittivity_tensor": [[10.0, 0, 0], [0, 10.0, 0], [0, 0, 6.22]], "born_charges_e": [{"site": "K", "mean": 1.09, "tensor": [[0.81, 0, 0], [0, 0.81, 0], [0, 0, 1.63]]}, {"site": "Sn", "mean": 1.03, "tensor": [[1.69, 0, 0], [0, 1.69, 0], [0, 0, -0.3]]}, {"site": "As", "mean": -2.11, "tensor": [[-2.51, 0, 0], [0, -2.51, 0], [0, 0, -1.33]]}], "infrared_active_frequencies_cm-1": [98, 135, 187, 216], "permittivity_that_each_adds": [0.4, 0.8, 1.14, 0.03], "other_optical_frequencies_cm-1": [39, 62, 89, 140, 188, 223], "highest_polar_longitudinal_frequency_cm-1": 219}, "ground_state": {"method": "r²SCAN+rVV10", "program": "dft", "energy_above_hull_meV_per_atom": 0, "magnetic_order": "none"}, "notes_on_the_results": {"notes": ["The least direct gap is only 0.75 eV in r²SCAN+rVV10, whose gaps are usually too narrow, so the electronic permittivity and the figures that grow with it may be too large. In our tests r²SCAN's ε∞ was 7% above measurement in GaAs, but 29% in Cu₂O, whose band edge has d states.", "Of the 2.38 that the ions add to the mean permittivity, 1.14 comes from the vibration at 187 cm⁻¹ (kinetic energy 65% As and 34% Sn), 0.80 from that at 135 cm⁻¹ (83% K) and 0.40 from that at 98 cm⁻¹ (82% K and 15% Sn). The polar vibrations' mean frequency, weighted by what each adds and taken over inverse squares, is 142 cm⁻¹.", "The lowest optical vibration's kinetic energy is 61% Sn and 36% As, and the highest one's 61% As and 35% Sn.", "The remaining notes are on the crystal's structure and ground state.", "At its size, the gap in r²SCAN+rVV10 is typically 20 to 40% too narrow, by our tests, and can be under half the real one."]}, "run_times": {"this_property": ["r²SCAN+rVV10 finite-difference Γ-point phonons with their ground state (6 atoms, 243 k-points): 21 s on 16 vCPUs (AMD EPYC).", "r²SCAN DFPT permittivity and Born charges with their ground state (6 atoms, 243 k-points, further k-points of its own for the field's response): 57 s on 16 vCPUs (AMD EPYC).", "Together these used 21 vCPU-minutes."]}}